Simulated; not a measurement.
{"formula": "Co2SiO4", "space_group": "Pnma", "property": "the elastic constants, and the bulk, shear and Young's moduli", "method": {"name": "small strains, starting from the crystal as relaxed in revPBE+D3", "program": "our DFT code", "run_in": "revPBE+D3", "as_run": ["Our DFT code strained the relaxed crystal, in revPBE+D3."], "in_general": "The cell is strained slightly along each independent direction, its atoms are relaxed, and the elastic constants are read from the stresses, in the ground state's own method and magnetic order. The moduli are Hill's means for a dense polycrystal at 0 K. They say how a perfect crystal gives at first, and nothing of when it yields or breaks. Our DFT code, VASP or ABINIT gives the forces and stresses, and our own scripts fit the constants to them. Outside our DFT code they also relax the atoms, and they correct VASP's stress for its cutoff."}, "notes": ["Our DFT code strained the relaxed crystal, in revPBE+D3."], "caution": "Some of these results are doubtful; see the notes after them.", "values": {"bulk_modulus_in_GPa": null, "shear_modulus_in_GPa": null, "Young's_modulus_in_GPa": null}, "structure": {"cell": {"a": 10.192, "b": 5.965, "c": 4.822}, "sites": [["Co", "4a", 0, 0, 0], ["Co", "4c", 0.2242, 0.25, 0.4904], ["Si", "4c", 0.4044, 0.25, 0.9267], ["O", "4c", 0.055, 0.25, 0.7121], ["O", "4c", 0.4068, 0.25, 0.2661], ["O", "8d", 0.1655, 0.5304, 0.2785]], "relaxed_in": "revPBE+D3", "starting_structure": "a measured one from the Crystallography Open Database"}, "notes_on_the_results": {"notes": ["Stiffness: no reliable result. A strained cell lies 0.8 meV per atom lower than it would if its stress were linear in the strain, so the stresses give no reliable elastic constants. That can happen where a strain lets an open shell's orbitals or spins settle into another state, or where the crystal is near an instability.", "A linear fit to the stresses all the same gives, in GPa, C₁₁ = 218, C₁₂ = 149, C₁₃ = 163, C₂₂ = 279, C₂₃ = 191, C₃₃ = 369, C₄₄ = 41.6, C₅₅ = 61.4, C₆₆ = 45.5 (atoms relaxed under strains of about 1%, x along a and y in the plane of a and b, averaged over magnetic domains). Hill's mean of those gives a bulk modulus of 200 GPa and a shear modulus of 52.6 GPa. These numbers may be far off, and don't count as results."], "on_the_method": {"caveats": ["D3's coefficients change steeply with this crystal's size, which may have given it a false cell, energy, modulus or magnetic order."]}}, "run_times": {"this_calculation": ["Our DFT code, revPBE+D3 relaxation in a fixed cell for the elastic constants, 9 runs (56 atoms, 160 k-points, spin-polarised): from 9.3 min (8 steps) to 2.8 h (18 steps) on 16 vCPUs, summing to 10 h.", "Our DFT code, revPBE+D3 relaxation in a fixed cell for the elastic constants, with its SCF unconverged, 2 runs (56 atoms, 160 k-points, spin-polarised): 11 to 12 min each on 16 vCPUs (AMD EPYC).", "Our DFT code, revPBE+D3 single point for the elastic constants (56 atoms, 160 k-points, spin-polarised): 2.4 min on 16 vCPUs (AMD EPYC).", "Together these used 169 vCPU-hours."]}}